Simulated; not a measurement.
{"formula": "Ca8PdSn2", "space_group": "C2/m", "property": "Mössbauer parameters", "of": {"nucleus": "119Sn"}, "method": {"name": "r²SCAN", "program": "dft", "known_error": "In our tests its isomer shifts missed 27 measured ones by 0.12 mm/s on average, and its splittings were typically a quarter off, and too large for tin(II)."}, "notes": ["The parameters are for atoms at rest. Velocities are for the γ ray of 23.87 keV. The splitting has the sign of eQVzz, for the excited level's tabulated quadrupole moment Q of −132 mb (Stone, IAEA, INDC(NDS)-0833, 2021).", "The isomer shift is against CaSnO₃ or SnO₂, from the density at the nucleus by a straight line that is fitted to the measured shifts of 27 sites. How well it ranks similar crystals hasn't been tested.", "Spin–orbit coupling is left out, which can move the gradients at and beside Sn. In our tests it moved some heavy elements' by next to nothing, and Bi's in Bi₂Se₃ by over half.", "Where the asymmetry is near 1, the signs and Vzz's axis say little."], "structure": {"cell": {"a": 18.882, "b": 5.333, "c": 7.243, "beta": 109.12}, "sites": [["Ca", "4i", 0.0959, 0, 0.4204], ["Ca", "4i", 0.1496, 0, 0.942], ["Ca", "4i", 0.2953, 0, 0.7175], ["Ca", "4i", 0.4781, 0, 0.208], ["Pd", "2a", 0, 0, 0], ["Sn", "4i", 0.3158, 0, 0.2953]], "relaxed_in": "r²SCAN", "starting_structure": "a calculated one from the Alexandria database"}, "values": {"sites": {"Sn": {"isomer_shift_mm_per_s": 1.83, "quadrupole_splitting_mm_per_s": -0.49, "Vzz_1e21_V_per_m2": 5.21, "asymmetry": 0.89, "Vzz_axis": "towards a neighbouring Ca"}}}, "ground_state": {"method": "r²SCAN", "program": "dft", "energy_above_hull_meV_per_atom": 57, "magnetic_order": "none"}, "notes_on_the_results": {"notes": ["By Löwdin's projections, Sn's valence shell holds 1.46 s and 3.68 p electrons, of which the p orbital along the axis of Vzz holds 1.20 electrons, and the two across it 1.24 each on average. These counts move charge from anions to cations, so they compare only between sites with like neighbours, and to about 0.03 electron. In our tests an imbalance of under 0.2 electron followed the gradient poorly. In a few test crystals an s electron was worth about +3.6 mm/s of shift, and a p electron −0.4."]}, "run_times": {"this_property": ["r²SCAN single point with electric field gradients, 2 runs (11 atoms): 13 s (315 k-points) and 24 s (576 k-points) on 16 vCPUs (AMD EPYC).", "r²SCAN single point (11 atoms, 315 k-points): 24 s on 16 vCPUs (AMD EPYC).", "Together these used 16 vCPU-minutes."]}}